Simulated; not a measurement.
{"fragment": "cyclo[C(CH3)N(CH3)SiHN(CH3)]", "formula": "SiC4H10N2", "face": "Co(0001)", "about": "Part of a network of reactions for the thermal atomic layer deposition of Co on itself. The slab was cut from the crystal at rev-vdW-DF2's lattice (a = 2.478, c = 4.003 Å), and is 6.0 Å thick, with its lowest 50% of atoms held. It's a magnet in rev-vdW-DF2, with up to 1.7 μB on an atom, and the learned potentials that proposed its structures take no spin. In rev-vdW-DF2's tests of this slab with Cl, CO and an adatom, a finer k-mesh than the energies' moved an energy of adsorption by up to 0.02 eV (1.2%), a wider cell (where the site was the same) by 0.01 eV (0.7%), and more held layers by 0.02 eV (0.9%), where the percentages are of those energies' mean size. r²SCAN+rVV10 makes the clean slab a stronger magnet than rev-vdW-DF2 does (1.80 μB an atom against 1.67), and can stand apart on it: counted from CH₄ and H₂, it puts a C atom 0.67 eV higher, against at most 0.13 on the pure metals without spin.", "method": "Plane-wave PAW DFT. rev-vdW-DF2 made the structures and vibrations, from starts that learned potentials proposed, and r²SCAN+rVV10, optB88-vdW and RPBE are single points on those structures. optB88-vdW is close kin to rev-vdW-DF2, so their agreement shows little, and RPBE has no dispersion, so it binds large fragments too weakly. A star marks what is adsorbed. Each fragment is alone in its cell on a clean face, where a film that grows is crowded and rough. Energies are electronic, with no zero-point energy unless they say so. The slab is Co64, with its lowest 32 atoms held, in a cell of 0.85 nm² by 22.5 Å, with a dipole correction. Its k-mesh is 2×2 shifted for structures and 3×3 shifted for energies, which are extrapolated from a Gaussian smearing of 0.2 eV. Each energy had a search for lower electronic states. rev-vdW-DF2's also tested for a magnet, and the other methods have spin only where it found one. Free molecules and solids were relaxed in rev-vdW-DF2 too, in cells and meshes of their own, and each method has one cutoff for them and the slab. Atoms count as bonded within 1.22 times the sum of their covalent radii plus 0.1 Å, and hollows of different stacking aren't told apart. Wavenumbers are with the slab held still, so by the reduced mass the stretch of a bond to one of its atoms is too low, by up to about half where that atom is much the lighter.", "search": "The learned potential PET-MAD relaxed 112 starts, which were made by docking it at random sites. It then tried 96 changes to the lowest. Another learned potential relaxed 144 more starts. DFT relaxed 2 of the proposed structures.", "known_errors": ["Against 9 binding energies of H, O and small molecules on Ru, Rh and Ir, derived from measurements, the mean absolute error was 0.33 eV (29% of the mean size) in rev-vdW-DF2, 0.49 (43%) in r²SCAN+rVV10, 0.33 (29%) in optB88-vdW and 0.29 (25%) in RPBE. In rev-vdW-DF2, all of them were too strong. RPBE's error is mostly that of NH₃ and two alkanes, which it binds too weakly or not at all. In rev-vdW-DF2, 7 differences between them of over 0.2 eV (0.61 on average) were 25% off, and 100% had the right sign. So rev-vdW-DF2 missed our pass mark (0.2 eV and 25%, with differences under 50% off and 85% right in sign). Trends between faces are barely tested. No measured case had a halogen, a precursor or a large ligand, or was on Mo or a compound.", "A random 75 early fragments were searched again, about three times as hard and from another seed. In rev-vdW-DF2 that found a state over 0.1 eV lower (3% of a mean formation energy) in 6 of them, by at most 0.8 eV. The larger ones among them had had about 50 to 65 starts on PET-MAD, where later ones have 112."], "first_starts_that_became_something_else_on_PET-MAD": {"SiHN(C(CH3)(NCH3))(CH3)*": 27, "cyclo[C(CH3)N(CH3)SiN(CH3)]* + H*": 20, "SiN(C(CH3)(NCH3))(CH3)* + H*": 15, "[CH3][N]1[Si]2[N]([CH3])[C]12[CH3]* + H*": 14, "others": 8}, "formation_energy_eV": {"reaction": "4 CH4(g) + 2 NH3(g) + SiH4(g) → cyclo[C(CH3)N(CH3)SiHN(CH3)]* + 8 H2(g)", "rev-vdW-DF2": 2.21, "r²SCAN+rVV10": 2.98, "optB88-vdW": 2.23, "RPBE": 5.22, "range": "3.01 eV, 95% of their mean size (0.77 eV without RPBE)", "signs": "agree"}, "in_rev-vdW-DF2": {"bonded": "C to 1 Co; N to 1 Co (×2); Si to 3 Co", "bonds_to_the_slab_Å": {"C5–Co(s)": [2.04], "N6–Co(s)": [2.0], "Si11–Co(s)": [2.19, 2.57, 2.59], "N13–Co(s)": [2.0]}, "own_bonds_Å": {"C1–C5": 1.51, "C5–N6": 1.48, "N6–C7": 1.46, "N6–Si11": 1.85, "Si11–H12": 1.51, "C5–N13": 1.48, "Si11–N13": 1.85, "N13–C14": 1.46}, "bader_charge_e": -0.07, "bader_charges_e": {"C1": 0.02, "C5": 0.41, "N6": -1.3, "C7": 0.33, "Si11": 1.95, "N13": -1.3, "C14": 0.33}, "work_function_eV": {"clean": 5.21, "with_it": 3.81}, "d_band_centre_of_the_bonded_atoms_when_clean_eV": -1.39, "moment_of_the_cell_μB": {"clean": 106.89, "with_it": 104.54}, "largest_move_of_a_slab_atom_Å": 0.15, "wavenumbers_cm-1": "75 93 103 163 187 187 239 241 255 287 298 302 308 347 424 433 565 581 589 602 680 747 791 1006 1018 1073 1094 1100 1127 1150 1164 1193 1341 1388 1395 1411 1414 1425 1428 1433 1440 2026 2883 2887 2891 2947 2949 2989 2989 3001 3033", "structure_Å": "C1 0.00 0.00 3.09; H2 0.99 -0.46 2.99; H3 0.13 1.09 2.99; H4 -0.40 -0.22 4.10; C5 -0.93 -0.51 2.01; N6 -1.23 -1.96 2.03; C7 -0.49 -2.87 2.90; H8 0.58 -2.88 2.63; H9 -0.60 -2.59 3.96; H10 -0.88 -3.89 2.75; Si11 -3.06 -1.70 1.95; H12 -3.61 -2.00 3.33; N13 -2.32 -0.01 2.03; C14 -2.69 1.11 2.89; H15 -2.52 0.87 3.96; H16 -3.76 1.33 2.74; H17 -2.13 2.02 2.62; Co(s) -0.23 -0.09 0.15; Co(s) -1.39 -2.26 0.06; Co(s) -3.96 -2.24 0.02; Co(s) -2.69 0.00 0.06"}, "run_times": ["a search for a fragment's poses with the learned potential PET-MAD (81 atoms): 640 s on 16 vCPUs (AMD EPYC).", "relaxations with a learned potential, and not DFT (81 atoms): 30 s on one shared H100.", "rev-vdW-DF2 relaxation of a slab, 3 runs (64 to 81 atoms): 82 to 365 s each on 16 vCPUs (Intel Xeon).", "rev-vdW-DF2 single point on a slab, with a search for lower electronic states, 3 runs (64 to 81 atoms): 138 to 299 s each on 16 vCPUs (Intel Xeon).", "r²SCAN+rVV10 single point on a slab, with a search for lower electronic states, 2 runs (64 to 81 atoms): 241 to 397 s each on 16 vCPUs (AMD EPYC).", "optB88-vdW single point on a slab, with a search for lower electronic states, 2 runs (64 to 81 atoms): 277 to 358 s each on 16 vCPUs (Intel Xeon).", "RPBE single point on a slab, with a search for lower electronic states, 2 runs (64 to 81 atoms): 124 to 150 s each on 16 vCPUs (AMD EPYC).", "rev-vdW-DF2 force constants of an adsorbate by finite differences in the DFT code, 3 runs (81 atoms): 701 to 1,960 s each on 16 vCPUs (AMD EPYC, Intel Xeon)."]}